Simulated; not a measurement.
{"subject": "Diffusion of Ga along the coincidence interface of Al(111) with Ti-terminated TiN(111)", "series": ["Solutes and the host's own atoms diffusing along the coincidence interface of Al(111) with Ti-terminated TiN(111), in which the moving element changes", "Diffusion of Ga along interfaces of Al (fcc), in which the liner or cap changes"], "method": "Plane-wave PAW r²SCAN, at a cutoff of 510 eV, with no spin–orbit coupling, zero-point energy, tunnelling or entropy. The periodic cell has 161 sites and one defect, 10.2 Å from its images. Its size is fixed, as are the atoms at its second interface, 13.9 Å away through the Al and 9.6 Å on the other side. The perfect crystal's cell has 108 sites, and meshes that are about as dense. A learned potential proposed the defect's forms and the hops between them, some of several atoms at once, from 4.5 Å into the Al, where heights are negative, to 1.0 Å beyond the interface. The guest wasn't tried on the sites of the TiN or inside that, where it may lie lower. An optimiser of ours then relaxed on r²SCAN's forces the forms that might be lowest, and the forms and saddles of the lowest routes, aiming at 0.03 eV/Å, on 4 k-points and with a Gaussian smearing of 0.25 eV. Those runs had no spin. Hops in which atoms pass from site to site in a ring round the cell were left out. Each relaxed hop was traced from end to end, in steps that move no atom by more than about 1 Å, so a short one may have no points but its ends and its top. No frequencies were calculated. Each energy is a single point on 28 k-points, with a search for lower electronic states, extrapolated from a smearing of 0.15 eV. There the program solves a few k-points and interpolates to the rest, and the search's trials take a coarser mesh. The other methods are such single points on r²SCAN's deciding structures, on 28 k-points, scaled to their own volume of Al: PBEsol (480 eV, lengths × 1.0048) and RPBE (480 eV, lengths × 1.0177). Lengths, charges and moments are r²SCAN's. A route is a chain of hops that carries Ga on without end, at least partly along the named direction, and its migration barrier is its highest point over that defect's lowest form. A guest and its vacancy or extra atom travel together, within about half the cell's width, so routes on which they part are left out. Each activation energy counts from the lowest state in its own cell, so where the interface binds the mover it can have a higher one than the crystal and still carry more. An activation energy adds the cost of forming that defect from the lowest state of Ga in the same cell, with the host's atoms taken from or given to the perfect crystal.", "known_errors": "In random cases without a gap, a second search, twice as hard and on another potential, changed the easiest direction's value by 0.03 eV on average (2% of the mean value), and by over 0.1 eV in 4 of 32, and the other direction's by 0.02 eV on average (1% of the mean value), and by over 0.1 eV in 3 of 32. In tests, mostly of metals' grain boundaries, a new search in a cell of about twice the area changed the easiest direction's value by 0.15 eV on average (8% of the mean value), and by over 0.1 eV in 7 of 12, and the other direction's by 0.13 eV on average (6% of the mean value), and by over 0.1 eV in 3 of 11. One ordered boundary or interface at 0 K isn't a real one, which is more disordered and has many routes.", "lab_check": "This sort missed its lab check, of activation energies along wires' interfaces. Differences between liners or caps were off by 0.39 eV, or 128% of their measured size. Real liners and caps are often amorphous, and ours are crystals.", "clean_interface": {"method": "r²SCAN", "surface_cells_of_wire_and_partner": [13, 12], "angle_between_their_shortest_lattice_vectors_deg": 16.1, "wire_strain_percent": 0, "partner_principal_strains_percent": [-1.7, -1.7], "wire_thickness_A": 13.9, "partner_thickness_A": 9.6, "wire_atoms_in_a_full_layer": 13, "wire_atoms_added_at_the_interface": -1, "wires_outer_layers": [{"atoms": 12, "spacing_from_the_partners_first_layer_A": 2.22}], "pairs_across_the_interface": {"Al-N": {"shortest_A": 3.73}, "Al-Ti": {"shortest_A": 2.75, "within_3.37_A": {"pairs_per_nm2": 40.1, "mean_A": 2.79}}}, "work_of_parting_one_layer_within_the_wire_J_m2": 1.79, "found_by": "learned potentials' searches over translations and the number of the wire's atoms, with the lowest forms relaxed in r²SCAN. The orientation and termination were chosen, and the interface was kept sharp."}, "doubts": ["Some of these results are doubtful; see the notes after them."], "in_the_perfect_crystal": [{"defect": "Ga on a site", "searched": {"PET-MAD": {"starts": 5, "forms": 1}, "r²SCAN": {"forms": 1}}, "forms": [{"form": "A", "Ga": {"neighbours_A": {"Al": [2.83, 2.83, 2.83, 2.83, 2.83, 2.83, 2.83, 2.83, 2.83, 2.83, 2.83, 2.84]}, "next_atom_beyond_those_A": 3.99, "Voronoi_volume_A3": 16.1, "from_the_nearest_Al_site_A": 0.0}, "over_the_lowest_form_eV": {"r²SCAN": 0.0}}], "lowest_form_over_the_lowest_state_of_Ga_here_eV": {"r²SCAN": 0.0, "PBEsol": 0.0, "RPBE": 0.0}}, {"defect": "Ga in place of Al, with one Al vacancy", "searched": {"PET-MAD": {"starts": 20, "forms": 8, "paths": 22}, "r²SCAN": {"forms": 4, "paths": 3, "further_tops_looked_at": 3}}, "forms": [{"form": "A", "Ga": {"neighbours_A": {"Al": [2.76, 2.76, 2.77, 2.77, 2.83, 2.84, 2.87, 2.87, 2.87, 2.87, 2.9]}, "next_atom_beyond_those_A": 3.9, "Voronoi_volume_A3": 17.3, "from_the_nearest_Al_site_A": 0.1}, "emptiest_Al_site_before_it_was_emptied": {"neighbours_A": {"Al": [2.82, 2.82, 2.82, 2.82, 2.82, 2.82, 2.82, 2.82, 2.82, 2.82, 2.82, 2.82]}, "next_atom_beyond_those_A": 3.99, "Voronoi_volume_A3": 15.9}, "nearest_atom_to_that_site_now_A": 2.73, "Ga_to_that_A": 2.73, "over_the_lowest_form_eV": {"r²SCAN": 0.0}}, {"form": "B", "Ga": {"neighbours_A": {"Al": [2.83, 2.83, 2.83, 2.83, 2.83, 2.83, 2.83, 2.83, 2.85, 2.85, 2.85, 2.85]}, "next_atom_beyond_those_A": 3.99, "Voronoi_volume_A3": 16.2, "from_the_nearest_Al_site_A": 0.0}, "emptiest_Al_site_before_it_was_emptied": {"neighbours_A": {"Al": [2.82, 2.82, 2.82, 2.82, 2.82, 2.82, 2.82, 2.82, 2.82, 2.82, 2.82, 2.82]}, "next_atom_beyond_those_A": 3.99, "Voronoi_volume_A3": 15.9}, "nearest_atom_to_that_site_now_A": 2.78, "Ga_to_that_A": 8.47, "over_the_lowest_form_eV": {"r²SCAN": 0.09}}, {"form": "C", "Ga": {"neighbours_A": {"Al": [2.82, 2.83, 2.83, 2.83, 2.83, 2.83, 2.83, 2.83, 2.84, 2.84, 2.85, 2.86]}, "next_atom_beyond_those_A": 3.99, "Voronoi_volume_A3": 16.1, "from_the_nearest_Al_site_A": 0.0}, "emptiest_Al_site_before_it_was_emptied": {"neighbours_A": {"Al": [2.82, 2.82, 2.82, 2.82, 2.82, 2.82, 2.82, 2.82, 2.82, 2.82, 2.82, 2.82]}, "next_atom_beyond_those_A": 3.99, "Voronoi_volume_A3": 15.9}, "nearest_atom_to_that_site_now_A": 2.77, "Ga_to_that_A": 4.89, "over_the_lowest_form_eV": {"r²SCAN": 0.09}}], "lowest_form_over_the_lowest_state_of_Ga_here_eV": {"r²SCAN": 0.64, "PBEsol": 0.69, "RPBE": 0.56}, "main_hops": [{"hop": 1, "between_forms": ["A", "A"], "atoms_that_move_A": [["Ga", 2.63]], "Ga_at_the_top": {"neighbours_A": {"Al": [2.56, 2.56, 2.56, 2.56]}, "next_atom_beyond_those_A": 3.09, "Voronoi_volume_A3": 19.9}, "top_over_its_two_ends_eV": {"r²SCAN": [0.45, 0.45]}, "top_over_the_lowest_form_eV": {"r²SCAN": 0.45}}, {"hop": 2, "between_forms": ["A", "C"], "atoms_that_move_A": [["Al", 2.72]], "Al_at_the_top": {"neighbours_A": {"Al": [2.58, 2.58, 2.59, 2.59, 3.04, 3.05, 3.06, 3.07]}, "next_atom_beyond_those_A": 3.68, "Voronoi_volume_A3": 19.9}, "top_over_its_two_ends_eV": {"r²SCAN": [0.78, 0.68]}, "top_over_the_lowest_form_eV": {"r²SCAN": 0.78}}], "lowest_route_in_any_direction": {"hops_in_a_repeat": 7, "repeat_A": 2.83, "highest_hop": 2, "migration_barrier_eV": {"r²SCAN": 0.78, "PBEsol": 0.63, "RPBE": 0.61}}}, {"defect": "Ga as an interstitial, or on a site beside an interstitial Al atom", "not_calculated": "The learned potential put this defect's forms, and any routes that it found, over 1 eV above another's."}], "at_the_interface": [{"defect": "Ga on a site", "searched": {"PET-MAD": {"starts": 25, "forms": 9}, "r²SCAN": {"forms": 5}}, "forms": [{"form": "A", "Ga": {"height_A": -1.02, "neighbours_A": {"Al": [2.57, 2.9, 2.93, 2.93, 2.95, 2.96, 2.97], "Ti": [2.72, 2.73, 2.75]}, "next_atom_beyond_those_A": 3.5, "Voronoi_volume_A3": 17.3, "from_the_nearest_Al_site_A": 0.08}, "over_the_lowest_form_eV": {"r²SCAN": 0.0}}, {"form": "B", "Ga": {"height_A": -1.05, "neighbours_A": {"Al": [2.61, 2.86, 2.89, 2.95, 2.96, 3.0, 3.03, 3.11], "Ti": [2.73, 2.74, 2.77]}, "next_atom_beyond_those_A": 3.56, "Voronoi_volume_A3": 17.2, "from_the_nearest_Al_site_A": 0.07}, "over_the_lowest_form_eV": {"r²SCAN": 0.08}}], "lowest_form_over_the_lowest_state_of_Ga_here_eV": {"r²SCAN": 0.0, "PBEsol": 0.0, "RPBE": 0.0}}, {"defect": "Ga in place of Al, with one Al vacancy", "searched": {"PET-MAD": {"starts": 216, "forms": 184, "paths": 143}, "r²SCAN": {"forms": 31, "paths": 12, "further_tops_looked_at": 12}}, "forms": [{"form": "A", "Ga": {"height_A": -3.64, "neighbours_A": {"Al": [2.58, 2.7, 2.75, 2.76, 2.78, 2.8, 2.85, 2.86, 2.93]}, "next_atom_beyond_those_A": 3.56, "Voronoi_volume_A3": 18.0, "from_the_nearest_Al_site_A": 0.08}, "emptiest_Al_site_before_it_was_emptied": {"height_A": -3.47, "neighbours_A": {"Al": [2.72, 2.76, 2.81, 2.83, 2.84, 2.85, 2.86, 2.87, 2.87, 2.88, 2.97, 3.08]}, "next_atom_beyond_those_A": 3.96, "Voronoi_volume_A3": 16.5}, "nearest_atom_to_that_site_now_A": 2.56, "Ga_to_that_A": 2.83, "over_the_lowest_form_eV": {"r²SCAN": 0.0}}, {"form": "B", "Ga": {"height_A": -1.02, "neighbours_A": {"Al": [2.56, 2.91, 2.92, 2.93, 2.95, 2.97, 2.98], "Ti": [2.71, 2.73, 2.75]}, "next_atom_beyond_those_A": 3.52, "Voronoi_volume_A3": 17.3, "from_the_nearest_Al_site_A": 0.09}, "emptiest_Al_site_before_it_was_emptied": {"height_A": -3.55, "neighbours_A": {"Al": [2.66, 2.77, 2.79, 2.79, 2.81, 2.82, 2.83, 2.84, 2.85, 2.87, 3.12, 3.34]}, "next_atom_beyond_those_A": 3.77, "Voronoi_volume_A3": 16.5}, "nearest_atom_to_that_site_now_A": 2.56, "Ga_to_that_A": 5.5, "over_the_lowest_form_eV": {"r²SCAN": 0.03}}, {"form": "C", "Ga": {"height_A": -3.5, "neighbours_A": {"Al": [2.63, 2.72, 2.75, 2.8, 2.85, 2.89, 2.94, 2.97, 2.98, 3.01, 3.27]}, "next_atom_beyond_those_A": 3.76, "Voronoi_volume_A3": 18.2, "from_the_nearest_Al_site_A": 0.09}, "emptiest_Al_site_before_it_was_emptied": {"height_A": -3.52, "neighbours_A": {"Al": [2.73, 2.76, 2.77, 2.81, 2.81, 2.85, 2.85, 2.85, 2.86, 2.87, 2.88]}, "next_atom_beyond_those_A": 3.5, "Voronoi_volume_A3": 16.5}, "nearest_atom_to_that_site_now_A": 2.57, "Ga_to_that_A": 2.7, "over_the_lowest_form_eV": {"r²SCAN": 0.09}}, {"form": "D", "Ga": {"height_A": -3.52, "neighbours_A": {"Al": [2.66, 2.77, 2.77, 2.79, 2.8, 2.82, 2.83, 2.94, 2.98, 3.0]}, "next_atom_beyond_those_A": 3.49, "Voronoi_volume_A3": 18.1, "from_the_nearest_Al_site_A": 0.12}, "emptiest_Al_site_before_it_was_emptied": {"height_A": -3.55, "neighbours_A": {"Al": [2.66, 2.77, 2.79, 2.79, 2.81, 2.82, 2.83, 2.84, 2.85, 2.87, 3.12, 3.34]}, "next_atom_beyond_those_A": 3.77, "Voronoi_volume_A3": 16.5}, "nearest_atom_to_that_site_now_A": 2.53, "Ga_to_that_A": 2.72, "over_the_lowest_form_eV": {"r²SCAN": 0.15}}, {"form": "E", "Ga": {"height_A": -3.53, "neighbours_A": {"Al": [2.68, 2.69, 2.75, 2.79, 2.83, 2.84, 2.85, 2.87, 2.94, 2.96]}, "next_atom_beyond_those_A": 3.5, "Voronoi_volume_A3": 17.7, "from_the_nearest_Al_site_A": 0.08}, "emptiest_Al_site_before_it_was_emptied": {"height_A": -3.55, "neighbours_A": {"Al": [2.66, 2.77, 2.79, 2.79, 2.81, 2.82, 2.83, 2.84, 2.85, 2.87, 3.12, 3.34]}, "next_atom_beyond_those_A": 3.77, "Voronoi_volume_A3": 16.5}, "nearest_atom_to_that_site_now_A": 2.55, "Ga_to_that_A": 2.84, "over_the_lowest_form_eV": {"r²SCAN": 0.16}}, {"form": "F", "Ga": {"height_A": -3.54, "neighbours_A": {"Al": [2.67, 2.69, 2.77, 2.79, 2.81, 2.82, 2.84, 2.92, 2.94, 2.97]}, "next_atom_beyond_those_A": 3.53, "Voronoi_volume_A3": 17.6, "from_the_nearest_Al_site_A": 0.11}, "emptiest_Al_site_before_it_was_emptied": {"height_A": -3.49, "neighbours_A": {"Al": [2.79, 2.79, 2.79, 2.85, 2.85, 2.85, 2.86, 2.86, 2.86, 2.89, 2.89, 2.89]}, "next_atom_beyond_those_A": 4.0, "Voronoi_volume_A3": 16.3}, "nearest_atom_to_that_site_now_A": 2.71, "Ga_to_that_A": 2.74, "over_the_lowest_form_eV": {"r²SCAN": 0.19}}], "lowest_form_over_the_lowest_state_of_Ga_here_eV": {"r²SCAN": 0.58, "PBEsol": 0.64, "RPBE": 0.51}, "main_hops": [{"hop": 1, "between_forms": ["C", "D"], "atoms_that_move_A": [["Ga", 2.65]], "Ga_at_the_top": {"height_A": -3.45, "neighbours_A": {"Al": [2.55, 2.61, 2.64, 2.66]}, "next_atom_beyond_those_A": 2.93, "Voronoi_volume_A3": 20.3}, "top_over_its_two_ends_eV": {"r²SCAN": [0.37, 0.32]}, "top_over_the_lowest_form_eV": {"r²SCAN": 0.46}}, {"hop": 2, "between_forms": ["one that isn't listed", "one that isn't listed"], "atoms_that_move_A": [["Al", 2.56]], "Al_at_the_top": {"height_A": -3.45, "neighbours_A": {"Ga": [2.62], "Al": [2.62, 2.63, 2.64, 2.9, 3.04, 3.06]}, "next_atom_beyond_those_A": 3.42, "Voronoi_volume_A3": 20.5}, "top_over_the_lowest_form_eV": {"r²SCAN": 0.59}}, {"hop": 3, "between_forms": ["D", "F"], "atoms_that_move_A": [["Al", 2.76]], "Al_at_the_top": {"height_A": -3.42, "neighbours_A": {"Al": [2.6, 2.68, 2.74, 2.76, 2.98, 3.1, 3.18], "Ga": [2.65]}, "next_atom_beyond_those_A": 3.38, "Voronoi_volume_A3": 20.1}, "top_over_its_two_ends_eV": {"r²SCAN": [0.48, 0.43]}, "top_over_the_lowest_form_eV": {"r²SCAN": 0.62}}, {"hop": 4, "between_forms": ["E", "F"], "atoms_that_move_A": [["Al", 2.73]], "Al_at_the_top": {"height_A": -3.41, "neighbours_A": {"Ga": [2.57], "Al": [2.68, 2.69, 2.73, 2.78, 3.03, 3.1, 3.12]}, "next_atom_beyond_those_A": 3.32, "Voronoi_volume_A3": 20.1}, "top_over_its_two_ends_eV": {"r²SCAN": [0.51, 0.48]}, "top_over_the_lowest_form_eV": {"r²SCAN": 0.67}}], "lowest_route_along_[-101]": {"hops_in_a_repeat": 14, "repeat_A": {"[-101]": 7.06, "[1-21]": 7.34}, "highest_hop": 4, "migration_barrier_eV": {"r²SCAN": 0.67, "PBEsol": 0.55, "RPBE": 0.57}}, "lowest_route_along_[1-21]": {"hops_in_a_repeat": 14, "repeat_A": {"[-101]": 7.06, "[1-21]": 7.34}, "highest_hop": 4, "migration_barrier_eV": {"r²SCAN": 0.67, "PBEsol": 0.55, "RPBE": 0.57}}}, {"defect": "Ga as an interstitial, or on a site beside an interstitial Al atom", "searched": {"PET-MAD": {"starts": 200, "forms": 77, "paths": 497}, "r²SCAN": {"forms": 7, "paths": 10, "further_tops_looked_at": 26}}, "forms": [{"form": "A", "Ga": {"height_A": -1.96, "neighbours_A": {"Al": [2.39, 2.42, 2.42, 2.45, 2.5, 2.55], "Ti": [2.91]}, "next_atom_beyond_those_A": 3.39, "Voronoi_volume_A3": 14.7, "from_the_nearest_Al_site_A": 1.76}, "over_the_lowest_form_eV": {"r²SCAN": 0.0}}, {"form": "B", "Ga": {"height_A": -1.83, "neighbours_A": {"Al": [2.4, 2.43, 2.45, 2.45, 2.55, 2.57], "Ti": [2.8]}, "next_atom_beyond_those_A": 3.11, "Voronoi_volume_A3": 14.2, "from_the_nearest_Al_site_A": 1.75}, "over_the_lowest_form_eV": {"r²SCAN": 0.18}}, {"form": "C", "Ga": {"height_A": -1.15, "neighbours_A": {"Al": [2.49, 2.68, 2.71, 2.72, 2.8, 2.87, 2.87], "Ti": [2.55, 3.03, 3.05]}, "next_atom_beyond_those_A": 3.31, "Voronoi_volume_A3": 15.9, "from_the_nearest_Al_site_A": 0.59}, "Al_atom_farthest_off_a_site": {"height_A": -1.25, "neighbours_A": {"Al": [2.47, 2.48, 2.48]}, "next_atom_beyond_those_A": 2.8, "Voronoi_volume_A3": 15.3, "from_the_nearest_Al_site_A": 1.66}, "Ga_to_that_A": 4.97, "host_atoms_well_off_their_sites": 2, "over_the_lowest_form_eV": {"r²SCAN": 0.18}}], "lowest_form_over_the_lowest_state_of_Ga_here_eV": {"r²SCAN": 1.44, "PBEsol": 1.27, "RPBE": 1.3}, "main_hops": [{"hop": 1, "between_forms": ["B", "one that isn't listed"], "atoms_that_move_A": [["Ga", 2.72], ["Al", 1.63], ["Al", 1.17], ["Al", 0.85]], "Ga_at_the_top": {"height_A": -1.17, "neighbours_A": {"Al": [2.34, 2.36, 2.37]}, "next_atom_beyond_those_A": 2.68, "Voronoi_volume_A3": 15.0}, "top_over_the_lowest_form_eV": {"r²SCAN": 0.48}}, {"hop": 2, "between_forms": ["B", "C"], "atoms_that_move_A": [["Ga", 2.34], ["Al", 2.19], ["Al", 1.8], ["Al", 1.24], ["Al", 1.13]], "Ga_at_the_top": {"height_A": -1.15, "neighbours_A": {"Al": [2.32, 2.46, 2.63, 2.69, 2.78, 2.88], "Ti": [2.54, 2.98]}, "next_atom_beyond_those_A": 3.11, "Voronoi_volume_A3": 15.0}, "top_over_its_two_ends_eV": {"r²SCAN": [0.4, 0.4]}}], "lowest_route_along_[-101]": {"highest_hop": 2}, "lowest_route_along_[1-21]": {"highest_hop": 2}}], "result": {"in the perfect crystal": {"carried_in_r²SCAN_by": "Ga in place of Al, with one Al vacancy", "activation_energy_eV": {"r²SCAN": 1.42, "PBEsol": 1.32, "RPBE": 1.17}}, "along [-101]": {"carried_in_r²SCAN_by": "Ga in place of Al, with one Al vacancy", "activation_energy_eV": {"r²SCAN": 1.25, "PBEsol": 1.19, "RPBE": 1.08}}, "along [1-21]": {"carried_in_r²SCAN_by": "Ga in place of Al, with one Al vacancy", "activation_energy_eV": {"r²SCAN": 1.25, "PBEsol": 1.19, "RPBE": 1.08}}, "segregation_energy_eV_negative_if_bound": {"r²SCAN": -0.3, "PBEsol": -0.23, "RPBE": -0.22}, "easiest_top_over_the_lowest_state_in_the_perfect_crystal_eV": {"r²SCAN": 0.95, "PBEsol": 0.96, "RPBE": 0.86}, "easiest_direction_less_the_perfect_crystal_eV": {"r²SCAN": -0.16, "PBEsol": -0.13, "RPBE": -0.09}, "agreement": "The methods agree on the sign. In r²SCAN, PBEsol and RPBE the activation energy is lower along the interface. They span 0.07 eV, or 44% of the largest.", "with_the_segregation_energy_counted": {"about": "That difference plus the segregation energy is the change in the activation energy of the flux of Ga, while it's dilute and in equilibrium with the perfect crystal. A strongly bound one soon fills its sites, and then gains less.", "easiest_direction_less_the_perfect_crystal_eV": {"r²SCAN": -0.47, "PBEsol": -0.36, "RPBE": -0.31}, "agreement": "The methods agree on the sign. In r²SCAN, PBEsol and RPBE that flux has a lower activation energy along the interface. They span 0.16 eV, or 34% of the largest."}, "log10_rates": {"about": "The common logarithm of (kT/h) exp(−E/kT), per second, with that activation energy as E. The prefactor is assumed, and entropies and correlation are left out, so it may be off by a few powers of ten.", "at_100_C": {"easiest direction": {"r²SCAN": -4.0, "PBEsol": -3.2, "RPBE": -1.7, "spread": 2.3}, "perfect crystal": {"r²SCAN": -6.3, "PBEsol": -4.9, "RPBE": -2.9, "spread": 3.4}}, "at_400_C": {"easiest direction": {"r²SCAN": 3.8, "PBEsol": 4.2, "RPBE": 5.1, "spread": 1.3}, "perfect crystal": {"r²SCAN": 2.5, "PBEsol": 3.3, "RPBE": 4.4, "spread": 1.9}}}}, "structures": {"of": "Ga in place of Al, with one Al vacancy, at the interface, relaxed in r²SCAN", "cell_A": [[9.8873, 2.4465, 0.0], [-7.0623, 7.3394, 0.0], [0.0, 0.0, 23.5013]], "interface_at_z_A": 11.75, "symbols": "N N N N N N N N N N N N Ti Ti Ti Ti Ti Ti Ti Ti Ti Ti Ti Ti Al Al Al Al Al Al Al Al Al Al Al Al Al Ti Ti Ti Ti Ti Ti Ti Ti Ti Ti Ti Ti N N N N N N N N N N N N Ti Ti Ti Ti Ti Ti Ti Ti Ti Ti Ti Ti N N N N N N N N N N N N Ti Ti Ti Ti Ti Ti Ti Ti Ti Ti Ti Ti Al Al Al Al Al Al Al Al Al Al Al Al Al Al Al Al Al Al Al Al Al Al Al Al Al Al Al Al Al Al Al Al Al Al Al Al Al Al Al Al Al Al Al Al Al Al Al Al Al Al Al Al Al Al Al Al Al Al Al Al Al Al Ga", "lowest_form_A": [[-0.23, 4.52, 18.96], [-3.74, 8.15, 19.0], [2.59, 3.69, 19.0], [1.87, 6.55, 19.01], [-0.93, 7.37, 18.99], [5.45, 2.89, 19.0], [4.73, 5.71, 18.99], [8.29, 2.08, 19.01], [-2.31, 2.47, 18.96], [-3.04, 5.29, 18.96], [-5.85, 6.09, 19.01], [0.51, 1.65, 18.99], [-0.65, 2.91, 20.14], [-4.19, 6.48, 20.17], [2.17, 2.04, 20.16], [1.37, 4.91, 20.17], [-1.44, 5.74, 20.14], [4.96, 1.28, 20.16], [4.23, 4.07, 20.16], [0.68, 7.84, 20.14], [7.12, 3.33, 20.17], [-3.5, 3.64, 20.14], [3.51, 6.87, 20.14], [-6.95, 7.36, 20.14], [5.38, 4.9, 22.44], [3.92, 7.62, 22.59], [9.14, 2.45, 22.59], [-1.91, 2.46, 22.46], [-3.24, 4.95, 22.46], [-4.95, 7.61, 22.44], [0.88, 2.62, 22.44], [-0.42, 4.86, 22.46], [-1.95, 7.2, 22.44], [3.79, 2.46, 22.42], [2.73, 5.01, 22.44], [1.13, 7.11, 22.59], [6.52, 2.1, 22.44], [-4.2, 6.54, 12.86], [-0.67, 2.87, 12.86], [-1.39, 5.74, 12.86], [4.97, 1.25, 12.85], [2.15, 2.05, 12.85], [1.44, 4.91, 12.85], [0.74, 7.77, 12.86], [4.25, 4.09, 12.82], [3.55, 6.95, 12.86], [0.04, 0.02, 12.88], [7.09, 3.29, 12.86], [-3.51, 3.69, 12.86], [-2.56, 6.96, 14.02], [0.97, 3.28, 14.02], [0.26, 6.14, 14.02], [6.62, 1.66, 14.02], [3.79, 2.47, 14.02], [3.08, 5.32, 14.02], [2.38, 8.17, 14.03], [5.9, 4.5, 14.02], [-4.68, 4.91, 14.02], [1.68, 0.42, 14.03], [-1.15, 1.24, 14.02], [-1.86, 4.1, 14.02], [-3.04, 5.32, 15.24], [0.5, 1.65, 15.24], [-0.21, 4.51, 15.24], [-0.91, 7.36, 15.24], [3.32, 0.83, 15.24], [2.62, 3.69, 15.23], [1.91, 6.54, 15.24], [5.44, 2.88, 15.24], [4.73, 5.72, 15.23], [-5.86, 6.13, 15.24], [8.27, 2.06, 15.24], [-2.32, 2.46, 15.24], [-1.39, 5.73, 16.5], [2.15, 2.05, 16.51], [1.43, 4.91, 16.5], [0.73, 7.77, 16.51], [4.97, 1.25, 16.51], [4.26, 4.09, 16.51], [3.55, 6.94, 16.51], [7.09, 3.28, 16.5], [-3.51, 3.68, 16.5], [-4.21, 6.54, 16.5], [0.03, 0.02, 16.51], [-0.68, 2.87, 16.5], [-1.86, 4.09, 17.76], [-5.38, 7.75, 17.78], [0.97, 3.27, 17.77], [0.26, 6.14, 17.78], [-2.56, 6.95, 17.77], [3.79, 2.46, 17.77], [3.07, 5.32, 17.77], [6.62, 1.66, 17.77], [5.9, 4.5, 17.77], [-4.69, 4.9, 17.78], [2.38, 8.17, 17.78], [-1.14, 1.24, 17.78], [6.58, 4.08, 1.29], [5.19, 6.57, 1.3], [-6.14, 6.6, 1.36], [-0.49, 1.65, 1.31], [-1.88, 4.11, 1.3], [-3.32, 6.58, 1.28], [2.35, 1.68, 1.29], [0.98, 4.11, 1.28], [-0.45, 6.54, 1.3], [5.16, 1.64, 1.29], [3.8, 4.1, 1.29], [2.41, 6.54, 1.36], [0.91, 8.96, 1.35], [-4.7, 5.76, 3.61], [0.94, 0.87, 3.62], [-0.48, 3.3, 3.59], [-1.89, 5.76, 3.59], [-3.3, 8.22, 3.62], [2.34, 3.29, 3.62], [0.94, 5.73, 3.61], [-0.5, 8.2, 3.62], [5.15, 3.3, 3.62], [3.76, 5.74, 3.63], [2.34, 8.19, 3.63], [7.97, 3.31, 3.61], [6.57, 5.74, 3.6], [-3.33, 4.94, 5.91], [-4.73, 7.42, 5.93], [0.91, 2.51, 5.95], [-0.52, 4.93, 5.9], [-1.93, 7.4, 5.93], [3.74, 2.53, 6.01], [2.34, 4.92, 5.94], [0.89, 7.38, 5.88], [6.54, 2.51, 5.94], [5.12, 4.93, 5.96], [3.75, 7.39, 5.91], [9.38, 2.52, 5.9], [-1.93, 2.51, 5.92], [-1.9, 4.14, 8.27], [-3.35, 6.58, 8.24], [2.31, 1.77, 8.32], [0.98, 4.13, 8.25], [-0.51, 6.52, 8.18], [5.12, 1.64, 8.29], [0.88, 8.96, 8.13], [6.41, 4.14, 8.26], [5.13, 6.65, 8.21], [-6.18, 6.67, 8.16], [-0.63, 1.69, 8.23], [-0.26, 4.54, 10.63], [-3.67, 8.12, 10.63], [2.55, 3.65, 10.57], [1.88, 6.55, 10.64], [-0.88, 7.42, 10.65], [5.48, 2.94, 10.63], [4.72, 5.7, 10.64], [-5.81, 6.07, 10.68], [8.33, 2.11, 10.67], [-2.27, 2.49, 10.62], [-3.01, 5.28, 10.63], [0.54, 1.59, 10.64], [2.35, 6.52, 8.11]], "top_of_the_easiest_route_A": [[-0.23, 4.52, 18.96], [-3.74, 8.15, 19.0], [2.59, 3.69, 19.0], [1.87, 6.55, 19.01], [-0.93, 7.37, 18.99], [5.45, 2.89, 19.0], [4.73, 5.71, 18.99], [8.29, 2.08, 19.01], [-2.31, 2.47, 18.96], [-3.04, 5.29, 18.96], [-5.85, 6.09, 19.01], [0.51, 1.65, 18.99], [-0.65, 2.91, 20.14], [-4.19, 6.48, 20.17], [2.17, 2.04, 20.16], [1.37, 4.91, 20.17], [-1.44, 5.74, 20.14], [4.96, 1.28, 20.16], [4.23, 4.07, 20.16], [0.68, 7.84, 20.14], [7.12, 3.33, 20.17], [-3.5, 3.64, 20.14], [3.51, 6.87, 20.14], [-6.95, 7.36, 20.14], [5.38, 4.9, 22.44], [3.92, 7.62, 22.59], [9.14, 2.45, 22.59], [-1.91, 2.46, 22.46], [-3.24, 4.95, 22.46], [-4.95, 7.61, 22.44], [0.88, 2.62, 22.44], [-0.42, 4.86, 22.46], [-1.95, 7.2, 22.44], [3.79, 2.46, 22.42], [2.73, 5.01, 22.44], [1.13, 7.11, 22.59], [6.52, 2.1, 22.44], [-4.21, 6.55, 12.85], [-0.68, 2.88, 12.85], [-1.39, 5.74, 12.85], [4.98, 1.25, 12.84], [2.14, 2.06, 12.85], [1.43, 4.91, 12.86], [0.73, 7.77, 12.85], [4.25, 4.1, 12.84], [3.54, 6.95, 12.87], [0.03, 0.02, 12.87], [7.08, 3.29, 12.85], [-3.51, 3.69, 12.85], [-2.56, 6.96, 14.02], [0.96, 3.28, 14.02], [0.26, 6.14, 14.02], [6.62, 1.66, 14.02], [3.79, 2.47, 14.02], [3.08, 5.32, 14.03], [2.37, 8.17, 14.03], [5.9, 4.51, 14.02], [-4.69, 4.91, 14.02], [1.68, 0.42, 14.03], [-1.15, 1.25, 14.02], [-1.86, 4.1, 14.01], [-3.04, 5.32, 15.23], [0.5, 1.65, 15.24], [-0.21, 4.51, 15.23], [-0.92, 7.36, 15.23], [3.32, 0.83, 15.24], [2.61, 3.69, 15.24], [1.9, 6.55, 15.24], [5.44, 2.88, 15.24], [4.73, 5.72, 15.24], [-5.86, 6.13, 15.24], [8.27, 2.06, 15.24], [-2.33, 2.47, 15.23], [-1.39, 5.73, 16.5], [2.15, 2.05, 16.51], [1.43, 4.91, 16.5], [0.73, 7.77, 16.51], [4.97, 1.25, 16.51], [4.26, 4.09, 16.51], [3.55, 6.95, 16.51], [7.09, 3.28, 16.5], [-3.51, 3.68, 16.5], [-4.21, 6.54, 16.5], [0.03, 0.02, 16.51], [-0.68, 2.87, 16.5], [-1.86, 4.09, 17.76], [-5.38, 7.75, 17.78], [0.97, 3.28, 17.77], [0.26, 6.14, 17.78], [-2.56, 6.95, 17.77], [3.79, 2.46, 17.78], [3.07, 5.32, 17.77], [6.62, 1.66, 17.77], [5.9, 4.5, 17.77], [-4.69, 4.9, 17.78], [2.38, 8.17, 17.78], [-1.14, 1.24, 17.78], [6.59, 4.07, 1.29], [5.2, 6.57, 1.31], [-6.12, 6.59, 1.36], [-0.48, 1.65, 1.31], [-1.87, 4.1, 1.29], [-3.3, 6.57, 1.28], [2.37, 1.67, 1.3], [0.99, 4.1, 1.27], [-0.44, 6.53, 1.3], [5.18, 1.63, 1.3], [3.81, 4.09, 1.3], [2.42, 6.53, 1.36], [0.92, 8.94, 1.36], [-4.68, 5.75, 3.61], [0.95, 0.85, 3.62], [-0.46, 3.28, 3.58], [-1.87, 5.74, 3.6], [-3.28, 8.18, 3.64], [2.37, 3.27, 3.62], [0.96, 5.71, 3.6], [-0.48, 8.18, 3.64], [5.17, 3.28, 3.63], [3.79, 5.72, 3.63], [2.36, 8.18, 3.65], [7.99, 3.29, 3.61], [6.59, 5.73, 3.6], [-3.25, 4.92, 5.93], [-4.73, 7.4, 5.92], [0.92, 2.5, 5.96], [-0.45, 4.92, 5.89], [-1.88, 7.32, 6.02], [3.76, 2.46, 5.99], [2.39, 4.92, 5.93], [0.95, 7.33, 5.92], [6.57, 2.44, 5.95], [5.21, 4.91, 5.95], [3.81, 7.38, 5.91], [9.38, 2.5, 5.9], [-1.89, 2.49, 5.92], [-1.46, 5.31, 8.34], [2.22, 1.82, 8.33], [1.0, 4.24, 8.23], [5.12, 1.55, 8.32], [3.86, 4.11, 8.29], [2.5, 6.58, 8.13], [0.8, 8.79, 8.18], [6.59, 4.04, 8.23], [5.32, 6.61, 8.21], [-6.29, 6.68, 8.17], [-0.61, 1.76, 8.23], [-0.24, 4.49, 10.64], [-3.69, 8.16, 10.65], [2.54, 3.67, 10.63], [1.86, 6.54, 10.67], [-0.86, 7.42, 10.55], [5.46, 2.95, 10.62], [4.68, 5.73, 10.63], [-5.85, 6.07, 10.68], [8.32, 2.12, 10.66], [-2.3, 2.49, 10.59], [-3.06, 5.28, 10.62], [0.52, 1.58, 10.64], [-3.61, 6.72, 8.31]]}, "notes_on_the_results": {"doubts": ["For Ga as an interstitial, or on a site beside an interstitial Al atom, at the interface: its highest hop along [-101] moves 5 atoms at once, by 8.7 Å in all, in a cell only 10.2 Å wide, so its barrier may depend on that width.", "For Ga as an interstitial, or on a site beside an interstitial Al atom, at the interface: its highest hop along [1-21] moves 5 atoms at once, by 8.7 Å in all, in a cell only 10.2 Å wide, so its barrier may depend on that width."]}, "run_times": ["search for forms and paths on the learned potential PET-MAD, 25 runs (107 to 162 atoms): 2 to 1,800 s each on 8 vCPUs (AMD EPYC, Intel Xeon).", "search for forms and paths on the learned potential PET-MAD, 2 runs (160 to 162 atoms): 1,471 to 6,851 s each on 16 vCPUs (AMD EPYC, Intel Xeon).", "force constants on the learned potential PET-MAD, from which DFT's optimiser starts, 24 runs (160 to 162 atoms): 44 to 265 s each on 8 vCPUs (AMD EPYC, Intel Xeon).", "r²SCAN relaxations of forms, paths and saddles in the DFT code, 29 runs (160 to 162 atoms): 14 to 148 s each on one H100.", "r²SCAN single point, with a search for lower electronic states, in the DFT code, 23 runs (107 to 162 atoms): 15 to 48 s each on one H100.", "PBEsol stresses of the perfect crystal, for its lattice, in the DFT code (1 atoms): 4 s on 16 vCPUs (AMD EPYC).", "PBEsol single point, with a search for lower electronic states, in the DFT code, 10 runs (107 to 162 atoms): 13 to 24 s each on one H100.", "RPBE stresses of the perfect crystal, for its lattice, in the DFT code (1 atoms): 4 s on 16 vCPUs (AMD EPYC).", "RPBE single point, with a search for lower electronic states, in the DFT code, 10 runs (107 to 162 atoms): 13 to 24 s each on one H100.", "r²SCAN single point, with a search for lower electronic states, in the DFT code (161 atoms): 33 s on one H200.", "PBEsol single point, with a search for lower electronic states, in the DFT code (161 atoms): 21 s on one H200.", "RPBE single point, with a search for lower electronic states, in the DFT code (161 atoms): 19 s on one H200.", "r²SCAN relaxations of forms, paths and saddles in the DFT code, 6 runs (107 to 108 atoms): 125 to 281 s each on 8 vCPUs (AMD EPYC 9755).", "r²SCAN single point, with a search for lower electronic states, in the DFT code (108 atoms): 138 s on 8 vCPUs (AMD EPYC).", "PBEsol single point, with a search for lower electronic states, in the DFT code (108 atoms): 62 s on 8 vCPUs (AMD EPYC).", "RPBE single point, with a search for lower electronic states, in the DFT code (108 atoms): 65 s on 8 vCPUs (AMD EPYC)."]}